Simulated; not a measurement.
{"formula": "InSbS3", "space_group": "Pnma", "property": "quasiparticle band gap", "method": {"name": "G₀W₀ from r²SCAN, without phonons or spin–orbit coupling, but for the values that name the coupling", "program": "dft", "known_error": "In our tests on 16 semiconductors with heavy atoms, none an oxide, G₀W₀ from r²SCAN missed the measured band gap by 0.2 eV on average without spin–orbit coupling, and by 0.13 with it."}, "notes": ["For the gap with spin–orbit coupling, each band edge is moved as the coupling moves it in r²SCAN.", "The DFT code gives the quasiparticle levels, and our own scripts extrapolate them in plane waves and k-points and interpolate them onto a denser mesh of k-points.", "Coordinates of k are in the reciprocal axes of the conventional cell."], "caution": "The crystal's structure or ground state is in some doubt; see the notes after the results.", "structure": {"cell": {"a": 9.325, "b": 3.824, "c": 13.277}, "sites": [["In", "4c", 0.1526, 0.25, 0.0438], ["Sb", "4c", 0.0268, 0.25, 0.6505], ["S", "4c", 0.001, 0.25, 0.8833], ["S", "4c", 0.1587, 0.25, 0.484], ["S", "4c", 0.3094, 0.25, 0.2082]], "relaxed_in": "r²SCAN+rVV10", "starting_structure": "a calculated one from the Materials Project"}, "values": {"band_gap_eV": 2.28, "gap_type": "indirect", "valence_top_at": "near k = (0.22, 0.12, 0)", "conduction_bottom_at": "Γ", "least_direct_gap_eV": 2.46, "least_direct_gap_at": "Γ", "numerical_error_eV": 0.06, "quasiparticle_weight_at_valence_top": 0.76, "quasiparticle_weight_at_conduction_bottom": 0.79, "gap_between_the_same_states_in_r²SCAN_eV": 1.69, "gap_between_the_same_states_with_bare_exchange_eV": 7.5, "band_gap_with_spin_orbit_eV": 2.25, "least_direct_gap_with_spin_orbit_eV": 2.43}, "ground_state": {"method": "r²SCAN+rVV10", "program": "dft", "energy_above_hull_meV_per_atom": 0, "band_gap_eV": 1.66, "band_gap_with_spin_orbit_eV": 1.63, "magnetic_order": "none"}, "notes_on_the_results": {"notes": ["G₀W₀ starts from r²SCAN without rVV10, whose gap on this structure is 1.69 eV.", "At their nearest, the two edges' k-points lie 0.25 Å⁻¹ apart.", "On 12 k-points, with the screening and the empty bands cut off at 100 eV, G₀W₀'s gap is an unconverged 2.17 eV. Extrapolating the mesh, from 8 and 12 points, changes that by +0.01 eV. Extrapolating the basis, by runs with harder PAW files and cutoffs of up to 260 eV on a coarser mesh, and by a remainder that is fitted to higher cutoffs in small cells, changes it by +0.10 eV. An edge lies between the mesh's points, where the correction is interpolated. The numerical error is about ±0.06 eV, mostly from the basis.", "The remaining notes are on the crystal's structure and ground state.", "Learned potentials relaxed some other structures of this formula and put them higher, and DFT didn't calculate them, so one may still be lower."]}, "run_times": {"this_property": ["G₀W₀@r²SCAN quasiparticle energies with their ground state, 3 runs (20 atoms): from 28 s (8 k-points, 1,167 bands, 100 eV screening cutoff) to 50 s (2 k-points, 2,399 bands, 165 eV screening cutoff) on 16 vCPUs (AMD EPYC), summing to 2.0 min.", "G₀W₀@r²SCAN quasiparticle energies with their ground state, 2 runs (20 atoms, 2 k-points): 25 s (1,167 bands, 100 eV screening cutoff) and 41 s (1,277 bands, 105 eV screening cutoff) on 4 vCPUs (AMD EPYC).", "G₀W₀@r²SCAN quasiparticle energies with their ground state (20 atoms, 2 k-points, 4,627 bands, 260 eV screening cutoff): 3.9 min on 60 vCPUs (Intel Xeon).", "r²SCAN+rVV10 single point with band energies, 2 runs (20 atoms, 20 k-points): 7 s (bands at 2 k-points) and 9 s (bands at 5 k-points) on 4 vCPUs.", "r²SCAN single point, 2 runs (20 atoms): 11 s (20 k-points) and 27 s (84 k-points) on 4 vCPUs (AMD EPYC).", "r²SCAN single point with band energies, 2 runs (20 atoms, 20 k-points): 8 s (bands at 24 k-points) and 14 s (bands at 67 k-points) on 16 vCPUs (AMD EPYC).", "r²SCAN single point with band energies (20 atoms, 20 k-points, bands at 2 k-points): 15 s on 4 vCPUs (Intel Xeon Platinum 8488C).", "r²SCAN+SOC single point with band energies (20 atoms, 20 k-points, with a search for the band edges over many further k-points): 47 s on 16 vCPUs (Intel Xeon).", "Together these used 4.9 vCPU-hours."]}}